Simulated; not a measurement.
{"formula": "Li2AgPS4", "space_group": "Pmn2_1", "property": "refractive index and optical absorption", "method": {"name": "r²SCAN by independent particles, moved to HSE06's gap, without excitons, local fields, phonons or spin–orbit coupling", "program": "dft", "known_error": "In our tests on 54 crystals with direct gaps over 1.2 eV, it missed the refractive index measured below the gap by 3% on average, while Abbe numbers were about a quarter too high, and absorption near the edge was often only half the measured."}, "notes": ["The onsets share the error of HSE06's gap. In our tests on 80 compounds of Cu or Ag, HSE06 missed the measured gap by 0.35 eV on average, and was usually too narrow.", "Coordinates of k are in the reciprocal axes of the conventional cell.", "The remaining notes are on the crystal's structure and ground state.", "r²SCAN puts Cu's and Ag's filled d levels too high, so such a compound's gap is typically 0.6 to 1.1 eV too narrow, and can close."], "values": {"refractive_index_at_long_wavelengths": 2.19, "electronic_permittivity": 4.79, "refractive_index_at_589_nm": 2.28, "refractive_index_at_589_nm_by_polarisation": {"along a": 2.33, "along b": 2.23, "along c": 2.28}, "birefringence_at_long_wavelengths": 0.071, "birefringence_at_589_nm": 0.095, "abbe_number": 18, "onset_of_direct_absorption_at_1_per_μm_eV": 3.81, "onset_above_band_gap_eV": 0.15, "onset_of_direct_absorption_at_10_per_μm_eV": 4.04, "direct_absorption_at_589_nm_per_μm": 0, "efficiency_of_an_ideal_solar_cell_0.5_μm_thick_by_direct_absorption_percent": 0.2}, "structure": {"cell": {"a": 7.708, "b": 6.566, "c": 6.35}, "sites": [["Li", "4b", 0.2451, 0.1877, 0], ["Ag", "2a", 0, 0.3496, 0.4942], ["P", "2a", 0, 0.6874, 0.9939], ["S", "2a", 0, 0.3904, 0.8941], ["S", "2a", 0, 0.7019, 0.3166], ["S", "4b", 0.2167, 0.8339, 0.8812]], "relaxed_in": "r²SCAN", "starting_structure": "a guess, made by putting other elements into another crystal's structure, and relaxing or resizing it with learned potentials"}, "ground_state": {"method": "r²SCAN", "program": "dft", "energy_above_hull_meV_per_atom": 0, "magnetic_order": "none"}, "notes_on_the_results": {"notes": ["Every transition is moved up by 0.79 eV, which makes the least direct gap 3.74 eV, as in HSE06. The band gap in HSE06 is 3.66 eV, and without phonons nothing is absorbed between the two.", "The transition across r²SCAN's least direct gap, at a point near k = (0, 0.5, 0.13), is forbidden or nearly so: its Kane energy 2|p|²/m is under 0.01 eV. The first transition at that point whose mean Kane energy is 1 eV or more lies 1.07 eV higher.", "The polarisations' onsets lie close together: their spread, from where one reaches 1 per μm to where all do, is 0.05 eV.", "Up to 11 eV, the mean ε₂, smoothed by 0.1 eV, has peaks of 6.4 at 5.8 eV, 8.2 at 9.2 eV and 6.6 at 10.4 eV."]}, "run_times": {"this_property": ["HSE06 single point with band energies (16 atoms, 36 k-points, bands at 11 k-points): 37 s on 16 vCPUs (Intel Xeon).", "r²SCAN single point with independent-particle optics (16 atoms, 54 k-points, 116 bands, k·p interpolation between the k-points): 88 s on 4 vCPUs (Intel Xeon).", "r²SCAN single point with independent-particle optics (16 atoms, 54 k-points, 1 k-point for the optics, 30 empty bands): 35 s on 4 vCPUs (Intel Xeon).", "Together these used 18 vCPU-minutes."]}}